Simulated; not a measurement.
{"formula": "Ca4Ni3Bi8", "space_group": "P-4m2", "property": "plasma frequency and Fermi velocity", "method": {"name": "r²SCAN+rVV10", "program": "The DFT code and BoltzTraP2 26.3.1", "known_error": "In our tests on 28 metals, its plasma frequencies missed the measured ones by 13% in the median and were mostly too high, most of all in the magnets Fe and FeSn, at 1.7 and 2.6 times the measured."}, "notes": ["The sums over the Fermi surface are at 300 K, without spin–orbit coupling. The plasma frequency is Drude's, unscreened. All electrons are taken to have one mean free path λ, which isn't calculated. Correlations that make electrons heavier are left out."], "caution": "Some of these results are doubtful; see the notes after them.", "structure": {"cell": {"a": 4.505, "c": 19.446}, "sites": [["Ca", "2g", 0, 0.5, 0.1178], ["Ca", "2g", 0, 0.5, 0.6163], ["Ni", "1a", 0, 0, 0], ["Ni", "1b", 0.5, 0.5, 0], ["Ni", "1c", 0.5, 0.5, 0.5], ["Bi", "2e", 0, 0, 0.251], ["Bi", "2f", 0.5, 0.5, 0.2501], ["Bi", "2g", 0, 0.5, 0.439], ["Bi", "2g", 0, 0.5, 0.9314]], "relaxed_in": "r²SCAN+rVV10", "starting_structure": "a calculated one from the Alexandria database"}, "values": {"plasma_frequency_eV": 4.92, "rms_fermi_velocity_1e5_m_per_s": 6.45, "resistivity_times_mean_free_path_1e-16_ohm_m2": 15.3, "lowest_plasma_frequency_eV": 1.45, "highest_plasma_frequency_eV": 5.93, "resistivity_times_mean_free_path_along_best_axis_1e-16_ohm_m2": 10.8, "resistivity_times_mean_free_path_along_worst_axis_1e-16_ohm_m2": 96.9}, "ground_state": {"method": "r²SCAN+rVV10", "program": "dft", "energy_above_hull_meV_per_atom": 66, "magnetic_order": "none"}, "notes_on_the_results": {"notes": ["The plasma frequency is 5.93 eV in the ab plane and 1.45 along c, with a root mean square of 4.92. On their own k-mesh, these sums have 0.58 states per eV and atom at the Fermi level.", "The resistivity times λ is 10.8 × 10⁻¹⁶ Ω m² in the ab plane and 96.9 along c, with a harmonic mean of 15.3.", "A check of the slopes at some points suggests that the interpolation makes the plasma frequency about 5% too low."]}, "run_times": {"this_property": ["r²SCAN+rVV10 single point with band energies, 34 runs (15 atoms, 128 k-points): from 11 s (bands at 33 k-points) to 2.7 min (bands at 1,026 k-points) on 16 vCPUs (AMD EPYC), summing to 56 min.", "BoltzTraP2, band interpolation and Boltzmann transport, 6 runs (15 atoms, 11 bands): from 3 s (70 irreducible k-points) to 54 s (2,420 irreducible k-points) on 4 vCPUs (AMD EPYC), summing to 86 s.", "BoltzTraP2, band interpolation and Boltzmann transport, 2 runs (15 atoms, 11 bands): 3.4 min (6,510 irreducible k-points) and 17 min (13,338 irreducible k-points) on 32 vCPUs.", "Together these used 26 vCPU-hours."]}}